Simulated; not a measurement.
{"formula": "Sr3(BO3)2", "space_group": "C2/m", "property": "electric field gradients and quadrupole couplings", "method": {"name": "r²SCAN", "program": "dft", "known_error": "In our tests on 74 crystals, 83 quadrupole couplings of various elements lay typically 10% from the measured ones, and within 25% four times in five, though small ones can be far off."}, "notes": ["The gradients are for atoms at rest. Vzz is the tensor's principal value of largest size. A coupling is the size of eQVzz/h, for the isotope's tabulated quadrupole moment Q (Stone, IAEA, INDC(NDS)-0833, 2021). A site's number counts its element's sites in the structure's order.", "The remaining notes are on the crystal's structure and ground state.", "The gap in r²SCAN is typically 20 to 30% too narrow, by our tests."], "values": {"sites": {"Sr1": {"Vzz_1e21_V_per_m2": -9.28, "asymmetry": 0.43, "isotope": "87Sr", "quadrupole_coupling_size_MHz": 68.4, "highest_NQR_line_MHz": 11.2}, "Sr2": {"Vzz_1e21_V_per_m2": 2.87, "asymmetry": 0.1, "isotope": "87Sr", "quadrupole_coupling_size_MHz": 21.2, "highest_NQR_line_MHz": 3.53}, "B": {"Vzz_1e21_V_per_m2": 2.68, "asymmetry": 0.12, "Vzz_axis": "along c", "isotope": "11B", "quadrupole_coupling_size_MHz": 2.63, "highest_NQR_line_MHz": 1.32}, "O1": {"Vzz_1e21_V_per_m2": -5.91, "asymmetry": 0.45, "isotope": "17O", "quadrupole_coupling_size_MHz": 3.66, "highest_NQR_line_MHz": 1.06}, "O2": {"Vzz_1e21_V_per_m2": -5.48, "asymmetry": 0.79, "isotope": "17O", "quadrupole_coupling_size_MHz": 3.39, "highest_NQR_line_MHz": 0.929}}}, "structure": {"cell": {"a": 9.353, "b": 5.327, "c": 6.67, "beta": 118}, "sites": [["Sr", "2a", 0, 0, 0], ["Sr", "4i", 0.2002, 0, 0.6754], ["B", "4i", 0.4618, 0, 0.2626], ["O", "4i", 0.296, 0, 0.1441], ["O", "8j", 0.049, 0.277, 0.3173]], "relaxed_in": "r²SCAN", "starting_structure": "a calculated one from the Alexandria database"}, "ground_state": {"method": "r²SCAN", "program": "dft", "energy_above_hull_meV_per_atom": 49, "magnetic_order": "none"}, "notes_on_the_results": {"notes": ["By Löwdin's projections, B's p orbital along the axis of Vzz holds 0.55 electrons, and the two across it 0.65 each on average. These counts move charge from anions to cations, so they compare only between sites with like neighbours, and to about 0.03 electron. In our tests an imbalance of under 0.2 electron followed the gradient poorly.", "The remaining notes are on the crystal's structure and ground state.", "The crystal lies 49 meV per atom above another structure of this formula, a measured one (COD 1100067) in space group R-3c."]}, "run_times": {"this_property": ["r²SCAN single point with electric field gradients (11 atoms, 240 k-points): 11 s on 4 vCPUs (AMD EPYC).", "r²SCAN single point (11 atoms, 240 k-points): 15 s on 4 vCPUs (AMD EPYC).", "Together these used 1.7 vCPU-minutes."]}}